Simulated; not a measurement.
{"material": "amorphous SiO₂/largely crystalline HfO₂ with an oxide layer of 75% Tc and 25% Ba", "family": "dipole layers between amorphous silica and largely crystalline hafnia", "design": {"dopant": "Tc", "codopant": "Ba", "share": 25}, "added_cations_1e14_per_cm2": {"Ba": 1.81, "Tc": 5.44}, "method": "Learned potentials made this structure. NEP89 quenched the two films, and PET-MAD relaxed them, and then, with every mass set to 25 u, melted the middle of the stack at 5000 K, held it at 3200 K for 4.5 ps, cooled it to 1400 K in 9 ps and then to 100 K, and relaxed it. r²SCAN at 500 eV (PAW, Γ point, dipole correction) then relaxed it for up to 12 steps, towards 0.12 eV/Å. Atoms tagged 0 stayed where the potentials put them, and those tagged 2 moved as one body. The undoped stacks' and crystalline oxides' values were calculated beforehand in the DFT code, with the same PAW files. A threshold shift is the vacuum step of a blank, which is the same stack with a layer of HfO₂, less this stack's. In trials with Tc alone, no chain of bonds joined the silica to the hafnia in 8 of 11 cells. The shift of such a cell is that of two separate faces with the oxide between them, and not of a bonded gate stack.", "check_against_measurements": "This method missed its check: for six elements, differences between mean shifts were 0.32 V off, where 0.25 was allowed and predicting no change gives 0.44. That supports a large change's direction, and not its size. The other quantities are unchecked. No measured shift was compared for Ba. No measured shift was compared for Tc.", "limits": "There is no silicon channel, gate metal or fixed charge, and the layer was put at the interface by hand. The potentials have no explicit long-range electrostatics. PET-MAD's energies favour large dipoles more than r²SCAN's do, so it probably exaggerates differences between layers. The slab's free faces can set its gap. The melt's height is fixed by an assumed volume for each oxide, which the added thickness mostly repeats.", "note": "This is one small glass. Its step scatters from glass to glass by 0.6 to 1.2 V, depending on the layer, so only the mean of many is a prediction. A state's shares are as the DFT code divides it among the atoms, and another division would give other shares.", "zero_of_the_shifts": "The blank only adds HfO₂ to HfO₂, which should shift nothing, yet its vacuum step lies 0.26 ± 0.05 V from that of the stack with no layer, for an unknown cause. So the zero of these shifts is unsure by about that much, and those from the blank were mostly more negative than the measured ones.", "r2SCAN": {"vacuum_step_hafnia_less_silica_eV": -0.343, "slab_gap_eV": 1.668, "highest_filled_state_shares": {"O": 0.95, "Si": 0.0, "Hf": 0.05, "Tc": 0.0, "Ba": 0.0}, "lowest_empty_state_shares": {"O": 0.49, "Si": 0.0, "Hf": 0.04, "Tc": 0.47, "Ba": 0.0}, "threshold_shift_V": -1.249, "largest_force_left_eV_per_angstrom": 0.115, "dopants": {"Ba": {"effective_coordination_number": 7.09, "oxygen_bond_angstrom": 2.755, "share_of_its_oxygens_on_Si": 0.06, "share_of_its_oxygens_on_Hf": 0.38}, "Tc": {"effective_coordination_number": 3.99, "oxygen_bond_angstrom": 1.726, "share_of_its_oxygens_on_Si": 0.0, "share_of_its_oxygens_on_Hf": 0.4}}, "Si_O_Si_bridges": 48, "oxygens_on_one_Si": 0, "O_O_bonds": 0}, "structure_from_the_learned_potentials": {"cell_angstrom": [10.5, 10.5, 32.0], "elements": "O O O Si O Si O Si O O O Si Si O Si O Si O O Si O O O Si Si O O O Si Si O Si O Si O Si O Si O Si O O Si O Si O O O O Si O O O O O O O O O O Si O Si O Si O O O O O Si O O O O O Hf O Hf Hf Hf Hf O O O O Hf O O Hf O O Hf O O Hf O O Hf O O O Hf O O O O Hf O Hf Hf O O O Hf O Hf O Hf O Hf O O Hf O O O O O O O O O O Hf Hf O Hf O Hf O O Hf O O O Tc O O O O O O O O O O O Ba O Tc Ba O O O Tc O O Tc Tc O O O O Tc", "tags": "0001011001011100000101101101110001101010100110110100101011000011010100011111211122112121222222122211211121212212221112121112222121121121221221121111111111111111111111111111111", "positions_angstrom": [[5.747, 2.725, 7.792], [1.735, 3.892, 5.823], [0.318, 4.396, 7.97], [6.277, 3.051, 9.261], [6.294, 5.914, 7.652], [4.76, 3.742, 11.705], [1.43, 3.891, 10.226], [0.259, 4.372, 6.342], [9.318, 0.576, 5.562], [8.205, 5.518, 12.363], [5.131, 6.697, 5.556], [9.823, 8.785, 11.421], [0.629, 5.04, 9.403], [3.146, 3.651, 12.153], [8.843, 1.992, 6.222], [10.344, 5.91, 5.939], [7.461, 5.685, 8.754], [9.013, 8.357, 6.202], [1.593, 8.544, 7.926], [6.72, 8.985, 11.232], [6.5, 4.325, 5.601], [5.7, 8.952, 9.958], [10.113, 10.167, 12.268], [5.953, 2.95, 6.203], [1.628, 8.001, 9.433], [6.457, 7.673, 12.2], [3.918, 0.04, 8.788], [9.816, 5.434, 10.308], [9.779, 5.779, 11.91], [4.291, 8.961, 9.151], [9.634, 3.344, 5.732], [9.035, 6.769, 6.404], [1.346, 0.962, 8.594], [1.469, 3.629, 11.822], [5.711, 2.524, 12.378], [6.416, 5.857, 6.023], [0.413, 8.687, 10.234], [2.049, 9.017, 6.443], [6.792, 1.779, 10.118], [10.226, 0.905, 8.625], [6.989, 6.322, 10.155], [4.352, 7.884, 7.895], [3.193, 3.701, 6.551], [1.522, 6.386, 9.358], [6.788, 6.13, 11.759], [0.735, 9.336, 5.586], [3.063, 8.412, 10.085], [5.538, 5.129, 12.187], [9.304, 1.963, 7.791], [6.871, 1.486, 11.722], [8.743, 6.346, 7.976], [9.842, 10.011, 7.898], [9.869, 0.589, 15.819], [4.4, 3.028, 5.638], [8.305, 8.9, 10.824], [3.531, 5.275, 7.032], [4.996, 3.656, 10.103], [7.319, 1.321, 14.813], [7.236, 1.981, 5.887], [2.794, 10.474, 6.551], [9.833, 9.723, 6.298], [7.792, 6.409, 5.448], [9.906, 1.219, 11.751], [8.419, 1.776, 12.212], [3.943, 6.858, 6.659], [9.804, 1.104, 10.149], [7.516, 4.09, 9.071], [10.011, 7.368, 12.23], [2.828, 7.73, 5.845], [3.059, 2.506, 7.674], [2.815, 0.906, 7.903], [6.499, 10.425, 11.981], [2.21, 10.497, 22.384], [5.656, 0.202, 22.846], [0.3, 8.21, 20.93], [9.063, 0.221, 22.673], [0.394, 5.532, 26.121], [7.634, 9.472, 16.283], [9.168, 4.056, 21.308], [0.341, 1.373, 22.382], [2.145, 8.196, 25.017], [7.393, 5.532, 26.121], [9.098, 5.528, 22.678], [0.255, 2.761, 20.857], [7.394, 6.785, 24.538], [5.688, 2.741, 22.945], [9.143, 8.196, 25.02], [8.956, 4.116, 19.069], [7.392, 4.061, 24.734], [5.64, 2.945, 25.024], [0.392, 9.311, 24.734], [9.142, 4.384, 26.549], [7.395, 0.28, 26.127], [7.391, 1.534, 24.546], [7.451, 2.747, 21.07], [0.393, 0.279, 26.128], [5.648, 9.633, 26.549], [2.143, 4.382, 26.551], [2.369, 3.057, 20.633], [2.153, 2.589, 22.733], [7.396, 9.313, 24.73], [2.795, 7.718, 20.476], [7.282, 6.64, 22.384], [5.548, 5.457, 22.502], [5.638, 1.577, 26.5], [3.378, 5.139, 21.029], [2.141, 6.825, 26.489], [0.266, 6.831, 22.432], [5.643, 6.828, 26.491], [3.892, 5.532, 26.12], [5.745, 3.913, 21.24], [3.89, 4.059, 24.731], [9.141, 9.631, 26.552], [9.145, 1.575, 26.5], [1.971, 9.73, 20.535], [9.087, 8.034, 22.86], [2.01, 5.983, 19.668], [2.14, 1.572, 26.502], [9.072, 9.336, 21.204], [5.64, 4.387, 26.546], [4.007, 1.116, 22.479], [5.62, 7.926, 22.894], [3.83, 9.267, 16.42], [2.141, 2.942, 25.026], [0.393, 6.784, 24.536], [3.893, 6.785, 24.536], [2.146, 9.63, 26.547], [10.156, 8.285, 16.463], [9.146, 6.826, 26.493], [0.097, 0.147, 20.7], [2.154, 7.498, 22.941], [0.393, 1.532, 24.544], [4.396, 9.995, 20.672], [2.281, 1.179, 19.897], [9.141, 2.944, 25.025], [3.982, 6.861, 22.209], [3.89, 1.533, 24.544], [5.646, 8.196, 25.017], [0.575, 5.405, 21.032], [3.895, 0.28, 26.127], [3.898, 9.312, 24.733], [9.241, 2.744, 22.908], [7.288, 1.272, 22.479], [0.393, 4.059, 24.734], [3.647, 4.855, 15.457], [7.411, 4.341, 16.831], [10.414, 8.297, 18.109], [4.301, 2.468, 20.919], [1.978, 4.073, 18.994], [6.058, 9.234, 18.591], [5.16, 7.501, 20.409], [1.34, 9.24, 18.441], [7.51, 6.495, 18.396], [5.886, 4.223, 19.052], [1.023, 4.436, 16.304], [2.065, 0.931, 16.668], [0.151, 6.642, 18.6], [7.204, 10.395, 20.798], [5.579, 3.107, 15.263], [9.093, 9.104, 18.883], [2.247, 5.606, 16.125], [0.231, 2.113, 18.085], [4.815, 1.326, 17.143], [7.999, 1.459, 17.573], [2.643, 6.389, 17.662], [5.895, 9.087, 20.229], [3.963, 0.954, 14.608], [0.659, 2.225, 12.161], [3.651, 0.437, 16.222], [7.439, 4.826, 18.476], [0.517, 4.832, 12.509], [7.488, 8.013, 20.858], [1.711, 6.772, 15.048], [7.438, 5.236, 20.818], [8.181, 0.556, 16.113]]}, "structure_after_r2SCAN": {"cell_angstrom": [10.5, 10.5, 32.0], "elements": "O O O Si O Si O Si O O O Si Si O Si O Si O O Si O O O Si Si O O O Si Si O Si O Si O Si O Si O Si O O Si O Si O O O O Si O O O O O O O O O O Si O Si O Si O O O O O Si O O O O O Hf O Hf Hf Hf Hf O O O O Hf O O Hf O O Hf O O Hf O O Hf O O O Hf O O O O Hf O Hf Hf O O O Hf O Hf O Hf O Hf O O Hf O O O O O O O O O O Hf Hf O Hf O Hf O O Hf O O O Tc O O O O O O O O O O O Ba O Tc Ba O O O Tc O O Tc Tc O O O O Tc", "tags": "0001011001011100000101101101110001101010100110110100101011000011010100011111211122112121222222122211211121212212221112121112222121121121221221121111111111111111111111111111111", "positions_angstrom": [[5.747, 2.725, 7.792], [1.735, 3.892, 5.823], [0.318, 4.396, 7.97], [6.278, 3.05, 9.264], [6.294, 5.914, 7.652], [4.757, 3.739, 11.695], [1.425, 3.887, 10.224], [0.259, 4.372, 6.342], [9.318, 0.576, 5.562], [8.201, 5.514, 12.351], [5.131, 6.697, 5.556], [9.818, 8.778, 11.417], [0.628, 5.038, 9.407], [3.145, 3.653, 12.129], [8.843, 1.992, 6.222], [10.344, 5.91, 5.939], [7.461, 5.685, 8.754], [9.013, 8.357, 6.202], [1.593, 8.544, 7.926], [6.718, 8.979, 11.226], [6.5, 4.325, 5.601], [5.698, 8.947, 9.951], [10.102, 10.16, 12.26], [5.953, 2.95, 6.203], [1.623, 7.997, 9.434], [6.451, 7.67, 12.195], [3.918, 0.04, 8.788], [9.813, 5.437, 10.301], [9.776, 5.773, 11.907], [4.288, 8.961, 9.152], [9.634, 3.344, 5.732], [9.035, 6.769, 6.404], [1.346, 0.962, 8.594], [1.466, 3.62, 11.819], [5.71, 2.521, 12.361], [6.416, 5.857, 6.023], [0.407, 8.683, 10.226], [2.049, 9.017, 6.443], [6.791, 1.773, 10.109], [10.226, 0.905, 8.625], [6.989, 6.323, 10.151], [4.352, 7.884, 7.895], [3.193, 3.701, 6.551], [1.522, 6.384, 9.349], [6.787, 6.13, 11.756], [0.735, 9.336, 5.586], [3.058, 8.411, 10.079], [5.539, 5.123, 12.176], [9.304, 1.963, 7.791], [6.867, 1.48, 11.717], [8.743, 6.346, 7.976], [9.842, 10.011, 7.898], [9.606, 0.345, 15.812], [4.4, 3.028, 5.638], [8.301, 8.89, 10.816], [3.531, 5.275, 7.032], [4.998, 3.658, 10.094], [7.108, 1.164, 14.759], [7.236, 1.981, 5.887], [2.794, 10.474, 6.551], [9.833, 9.723, 6.298], [7.792, 6.409, 5.448], [9.901, 1.211, 11.751], [8.413, 1.77, 12.204], [3.943, 6.858, 6.659], [9.804, 1.096, 10.147], [7.516, 4.09, 9.071], [10.006, 7.361, 12.219], [2.828, 7.73, 5.845], [3.059, 2.506, 7.674], [2.815, 0.906, 7.903], [6.494, 10.419, 11.967], [1.907, 10.281, 22.404], [5.404, 0.023, 22.894], [0.039, 8.037, 20.933], [8.812, 0.026, 22.668], [0.145, 5.327, 26.11], [7.345, 9.232, 16.133], [8.931, 3.847, 21.314], [0.096, 1.167, 22.378], [1.896, 7.992, 25.005], [7.144, 5.328, 26.11], [8.869, 5.335, 22.655], [0.028, 2.569, 20.87], [7.146, 6.58, 24.526], [5.443, 2.554, 22.926], [8.894, 7.991, 25.008], [8.761, 3.942, 19.101], [7.143, 3.856, 24.722], [5.392, 2.74, 25.012], [0.144, 9.106, 24.722], [8.893, 4.18, 26.537], [7.146, 0.076, 26.116], [7.142, 1.33, 24.534], [7.208, 2.557, 21.056], [0.145, 0.075, 26.116], [5.399, 9.428, 26.537], [1.895, 4.178, 26.539], [2.155, 2.825, 20.628], [1.926, 2.374, 22.723], [7.147, 9.109, 24.719], [2.543, 7.496, 20.449], [7.049, 6.436, 22.374], [5.321, 5.261, 22.494], [5.39, 1.372, 26.488], [3.191, 4.914, 21.001], [1.893, 6.62, 26.477], [0.03, 6.643, 22.416], [5.394, 6.623, 26.48], [3.643, 5.328, 26.108], [5.488, 3.715, 21.226], [3.641, 3.855, 24.72], [8.892, 9.427, 26.54], [8.896, 1.37, 26.488], [1.693, 9.489, 20.571], [8.828, 7.837, 22.841], [1.804, 5.736, 19.645], [1.892, 1.368, 26.49], [8.799, 9.155, 21.208], [5.392, 4.182, 26.534], [3.749, 0.892, 22.481], [5.366, 7.738, 22.843], [3.598, 9.371, 16.029], [1.892, 2.738, 25.015], [0.144, 6.579, 24.524], [3.645, 6.58, 24.524], [1.897, 9.426, 26.535], [9.899, 8.074, 16.473], [8.897, 6.621, 26.482], [-0.181, -0.037, 20.669], [1.914, 7.312, 22.918], [0.144, 1.328, 24.533], [4.132, 9.742, 20.76], [2.043, 0.94, 19.925], [8.892, 2.74, 25.014], [3.745, 6.654, 22.203], [3.642, 1.329, 24.532], [5.397, 7.992, 25.006], [0.387, 5.222, 21.033], [3.647, 0.075, 26.115], [3.649, 9.108, 24.721], [8.988, 2.543, 22.9], [7.03, 1.08, 22.477], [0.144, 3.855, 24.722], [3.323, 4.503, 15.459], [7.294, 4.207, 16.861], [10.167, 8.112, 18.115], [4.081, 2.237, 20.906], [1.75, 3.834, 18.987], [5.753, 9.078, 18.62], [4.894, 7.249, 20.344], [1.07, 9.1, 18.429], [7.34, 6.35, 18.428], [5.668, 4.089, 19.022], [0.672, 4.254, 16.318], [1.833, 0.978, 16.599], [-0.047, 6.478, 18.632], [6.911, 10.178, 20.827], [5.516, 3.105, 15.257], [8.836, 8.909, 18.878], [1.954, 5.341, 16.092], [-0.062, 1.767, 18.218], [4.601, 1.337, 16.984], [7.686, 1.16, 17.537], [2.395, 6.145, 17.604], [5.614, 8.844, 20.25], [3.65, 1.226, 14.46], [0.656, 2.215, 12.148], [3.394, 0.546, 16.027], [7.249, 4.682, 18.513], [0.505, 4.818, 12.495], [7.226, 7.798, 20.834], [1.479, 6.502, 14.98], [7.202, 5.041, 20.801], [7.912, 0.316, 16.052]]}, "run_times": ["melt and quench of 2 cells with the learned potential PET-MAD, 64 runs (175 atoms): 2,248 to 10,662 s each on 4 vCPUs (AMD EPYC, Intel Xeon).", "r²SCAN relaxation, 127 runs (175 atoms): 218 to 2,602 s each on 16 vCPUs (AMD EPYC, Intel Xeon).", "HSE06 single point, 2 runs (175 atoms): 895 to 1,028 s each on 16 vCPUs (AMD EPYC)."]}